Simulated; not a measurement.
{"formula": "La7Pd17P12", "space_group": "C2/m", "property": "Bader charges", "method": {"name": "r²SCAN, with Bader's analysis of the density", "program": "our DFT code", "known_error": "In our tests on over 100 crystals, our DFT code's and VASP's mean charges of an element differed by 0.01 e in the median, and by about 0.3 e at most, in perchlorates, where our DFT code's match a calculation with all the electrons."}, "notes": ["Sites are numbered by element in the order of the structure's list, and are given only where an element's atoms differ by 0.05 e or more.", "A Bader charge is not an oxidation state: in a salt it's usually smaller, and in an alloy it also counts how the atoms share the space.", "Our own script averages the atoms' charges, and gives any maximum of the density on a bond between two like atoms of a non-metal or metalloid to those atoms.", "Electrons between the atoms, as in an electride, count as an atom's unless the density has a maximum there."], "structure": {"cell": {"a": 24.636, "b": 4.113, "c": 13.684, "beta": 112.16}, "sites": [["La", "2a", 0, 0, 0], ["La", "4i", 0.0824, 0, 0.7627], ["La", "4i", 0.1349, 0, 0.5004], ["La", "4i", 0.2663, 0, 0.8137], ["Pd", "2c", 0, 0, 0.5], ["Pd", "4i", 0.0484, 0, 0.2462], ["Pd", "4i", 0.1663, 0, 0.2769], ["Pd", "4i", 0.2019, 0, 0.9867], ["Pd", "4i", 0.2828, 0, 0.5701], ["Pd", "4i", 0.3392, 0, 0.3065], ["Pd", "4i", 0.3906, 0, 0.0418], ["Pd", "4i", 0.4059, 0, 0.8549], ["Pd", "4i", 0.4738, 0, 0.6253], ["P", "4i", 0.1353, 0, 0.0793], ["P", "4i", 0.2666, 0, 0.3817], ["P", "4i", 0.3118, 0, 0.118], ["P", "4i", 0.3873, 0, 0.6733], ["P", "4i", 0.4401, 0, 0.4262], ["P", "4i", 0.4897, 0, 0.1724]], "relaxed_in": "r²SCAN", "starting_structure": "a measured one from the Crystallography Open Database"}, "values": {"mean_charges_e": {"La": 1.64, "Pd": -0.27, "P": -0.58}, "charges_of_unlike_sites_e": {"Pd1": -0.21, "Pd2": -0.2, "Pd3": -0.2, "Pd4": -0.25, "Pd5": -0.2, "Pd6": -0.63, "Pd7": -0.26, "Pd8": -0.22, "Pd9": -0.2, "P1": -0.56, "P2": -0.61, "P3": -0.62, "P4": -0.39, "P5": -0.62, "P6": -0.69}, "mean_basin_volumes_Å3": {"La": 20.3, "Pd": 17.3, "P": 17.2}}, "ground_state": {"method": "r²SCAN", "program": "our DFT code", "energy_above_hull_meV_per_atom": 18, "magnetic_order": "none"}, "run_times": {"this_property": ["Our DFT code, r²SCAN single point with Bader charges (36 atoms, 160 k-points): 93 s on 16 vCPUs (AMD EPYC)."]}}